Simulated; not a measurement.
{"formula": "NpS2I2", "space_group": "C2/m", "property": "band gap", "method": {"name": "HSE06, without phonons or spin–orbit coupling", "program": "dft", "known_error": "We have no test on such magnets, and in our tests on four magnetic dioxides of actinides HSE06 missed the measured gap by 0.3 eV on average."}, "notes": ["Whether the gap is direct is judged in the zone of the magnetic cell, which is twice as large as the crystal's primitive cell and folds its bands.", "Spin–orbit coupling, which is left out, splits a partly filled f shell, and may change this gap markedly.", "The remaining notes are on the crystal's structure and ground state.", "A partly filled 5f shell has several states in r²SCAN, and a calculation can end in one that is up to 0.1 eV per atom above the lowest, with another gap and another ranking of the magnetic orders.", "The ground state's moments on neptunium are the spins alone, without the orbital moments that spin–orbit coupling brings. The real moments on neptunium, and their order, may be quite different, or they may vanish.", "r²SCAN puts the filled 5f levels of neptunium too high and the empty ones too low, so the real gap may be much wider than r²SCAN's, as it was by 1.5 to 2 eV in our tests of three dioxides.", "r²SCAN+rVV10 can choose the wrong magnetic order, or give one to a crystal that really has none."], "caution": "The crystal's structure or ground state is in some doubt; see the notes after the results.", "structure": {"cell": {"a": 7.586, "b": 12.998, "c": 7.496, "beta": 111.23}, "sites": [["Np", "4g", 0, 0.1422, 0], ["S", "4i", 0.1098, 0, 0.2914], ["S", "4i", 0.2853, 0, 0.1381], ["I", "8j", 0.2488, 0.1854, 0.7502]], "relaxed_in": "r²SCAN+rVV10", "starting_structure": "a calculated one from the Alexandria database"}, "values": {"band_gap_eV": 2.03, "gap_type": "indirect, but nearly direct", "least_direct_gap_eV": 2.04, "band_gap_with_spin_orbit_eV": null}, "ground_state": {"method": "r²SCAN+rVV10", "program": "dft", "energy_above_hull_meV_per_atom": 11, "band_gap_eV": 0.92, "band_gap_with_spin_orbit_eV": 0.79, "magnetic_order": "antiferromagnetic"}, "notes_on_the_results": {"notes": ["HSE06 with spin–orbit coupling isn't set up here for magnets. The change that the coupling makes in r²SCAN+rVV10 would leave a gap of 1.90 eV, but what it does to this partly filled shell there needn't hold in HSE06.", "The remaining notes are on the crystal's structure and ground state.", "In its magnetic order, a distortion shifts atoms by up to 0.02 Å, which is averaged out in the structure that is given."]}, "run_times": {"this_property": ["HSE06 single point with band energies, 2 runs (20 atoms, 12 k-points, bands at 7 k-points, spin-polarised): 13 to 14 min each on 32 vCPUs.", "PBEsol+U single point, 2 runs (20 atoms, 4 k-points, spin-polarised): 45 s to 2.0 min each on 4 vCPUs (AMD EPYC).", "PBEsol+U search for the lowest filling of the orbitals (20 atoms, 4 k-points, spin-polarised, light settings): 1.8 min on 4 vCPUs (AMD EPYC).", "Together these used 14 vCPU-hours."]}}